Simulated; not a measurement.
{"formula": "La5SbS4", "space_group": "Immm", "property": "electric field gradients and quadrupole couplings", "method": {"name": "r²SCAN+rVV10", "program": "dft", "known_error": "In our tests on 74 crystals, 83 quadrupole couplings of various elements lay typically 10% from the measured ones, and within 25% four times in five, though small ones can be far off."}, "notes": ["The gradients are for atoms at rest. Vzz is the tensor's principal value of largest size. A coupling is the size of eQVzz/h, for the isotope's tabulated quadrupole moment Q (Stone, IAEA, INDC(NDS)-0833, 2021). A site's number counts its element's sites in the structure's order.", "Spin–orbit coupling is left out, which can move the gradients at and beside Sb. In our tests it moved some heavy elements' by next to nothing, and Bi's in Bi₂Se₃ by over half."], "caution": "Some of these results are doubtful; see the notes after them.", "values": {"sites": {"La1": {"Vzz_1e21_V_per_m2": -11.6, "asymmetry": 0.11, "isotope": "139La", "quadrupole_coupling_size_MHz": 57.7, "highest_NQR_line_MHz": 12.4}, "La2": {"Vzz_1e21_V_per_m2": 3.99, "asymmetry": 0.53, "isotope": "139La", "quadrupole_coupling_size_MHz": 19.9, "highest_NQR_line_MHz": 4.13}, "La3": {"Vzz_1e21_V_per_m2": 5.26, "asymmetry": 0.2, "isotope": "139La", "quadrupole_coupling_size_MHz": 26.2, "highest_NQR_line_MHz": 5.59}, "Sb": {"Vzz_1e21_V_per_m2": -2.87, "asymmetry": 0.19, "Vzz_axis": "along b (towards a neighbouring La)", "isotope": "121Sb", "quadrupole_coupling_size_MHz": 37.7, "highest_NQR_line_MHz": 11.2}, "S1": {"Vzz_1e21_V_per_m2": -0.19, "asymmetry": 0.84, "isotope": "33S", "quadrupole_coupling_size_MHz": 0.316, "highest_NQR_line_MHz": 0.176}, "S2": {"Vzz_1e21_V_per_m2": 1.31, "asymmetry": 0.19, "isotope": "33S", "quadrupole_coupling_size_MHz": 2.2, "highest_NQR_line_MHz": 1.11}}}, "structure": {"cell": {"a": 4.242, "b": 6.04, "c": 21.205}, "sites": [["La", "2a", 0, 0, 0], ["La", "4i", 0, 0, 0.1997], ["La", "4i", 0, 0, 0.3901], ["Sb", "2d", 0.5, 0, 0.5], ["S", "4j", 0.5, 0, 0.1013], ["S", "4j", 0.5, 0, 0.2954]], "relaxed_in": "r²SCAN+rVV10", "starting_structure": "a calculated one from the Alexandria database"}, "ground_state": {"method": "r²SCAN+rVV10", "program": "dft", "energy_above_hull_meV_per_atom": 49, "magnetic_order": "none"}, "notes_on_the_results": {"notes": ["By Löwdin's projections, Sb's p orbital along the axis of Vzz holds 1.27 electrons, and the two across it 1.28 each on average. These counts move charge from anions to cations, so they compare only between sites with like neighbours, and to about 0.03 electron. In our tests an imbalance of under 0.2 electron followed the gradient poorly.", "At La1, La2, La3, S1 and S2, a coarser mesh of k-points may change the gradient by up to a quarter, or by 0.04 × 10²¹ V/m² where it is small.", "Where the asymmetry is near 1, Vzz's sign and axis say little."]}, "run_times": {"this_property": ["r²SCAN+rVV10 single point with electric field gradients, 2 runs (10 atoms): 29 s (675 k-points) and 35 s (1,620 k-points) on 16 vCPUs (Intel Xeon).", "r²SCAN+rVV10 single point (10 atoms, 336 k-points): 19 s on 16 vCPUs (Intel Xeon).", "Together these used 22 vCPU-minutes."]}}